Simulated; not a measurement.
{"formula": "ZnRuO4", "space_group": "P2/c", "property": "infrared spectrum", "method": {"name": "PBEsol+U (U = 3.5 eV on Ru), from the harmonic vibrations at Γ and the Born charges", "program": "dft", "known_error": "In our tests of r²SCAN on 200 measured infrared and Raman lines of 41 crystals, half of the frequencies were within 1.6% and nine in ten within 7%, soft ones worst, but no intensity was compared with a measurement; none of those tests was on a magnet or was in PBEsol+U."}, "notes": ["By symmetry, the optical modes are 8Ag + 10Bg, seen in Raman spectra alone; and 7Au + 8Bu, seen in infrared spectra alone.", "Only a few kinds of bond are examined in naming a mode's motion, so it may also stretch others.", "The magnetic order has less symmetry than the atoms, and the modes are averaged over its domains, so any splitting that it causes is left out.", "The lines are at their harmonic, transverse frequencies. Stability away from Γ wasn't calculated. Intensities are areas, averaged over directions and for a mole of the formula as it's written. A relative one has the largest as 100, and is null where symmetry forbids the line. Brackets give the direction of the field that is absorbed. Only the main shares of the kinetic energy are given.", "The remaining notes are on the crystal's structure and ground state.", "r²SCAN can choose the wrong magnetic order, or give one to a crystal that really has none."], "caution": "Some of these results are doubtful; see the notes after them.", "values": {"infrared_active_lines": 15, "strongest_line_cm-1": null}, "structure": {"cell": {"a": 4.575, "b": 5.546, "c": 5.027, "beta": 92.31}, "sites": [["Zn", "2e", 0, 0.1709, 0.25], ["Ru", "2f", 0.5, 0.6625, 0.25], ["O", "4g", 0.2374, 0.1314, 0.6033], ["O", "4g", 0.2838, 0.3869, 0.0706]], "relaxed_in": "r²SCAN", "starting_structure": "a calculated one from the Open Quantum Materials Database"}, "ground_state": {"method": "r²SCAN", "program": "dft", "energy_above_hull_meV_per_atom": 45, "magnetic_order": "antiferromagnetic"}, "notes_on_the_results": {"notes": ["In r²SCAN the gap is under 0.3 eV, so the crystal was relaxed again in PBEsol+U, with a U of 3.5 eV on Ru. These results are for that crystal, and the structure that is given is the one from which it began. The new cell is 0.6% smaller, and its gap on the k-mesh is 0.17 eV. In PBEsol+U the least direct gap is only 0.21 eV, under our limit of 0.3 eV, below which the response to a field may not be converged. So the spectrum's numbers are only as calculated, and none but the number of lines counts as a value.", "The second strongest line, at 681 cm⁻¹, is 82% as strong as the strongest, so a small error could make them change places.", "The Born charges, as means over directions and each element's atoms, are 2.97 for Zn, 5.95 for Ru and −2.23 for O. A line's dipole needn't follow from the mean Born charges, since their principal values run from 2.34 to 3.83 for Zn, from 4.95 to 7.31 for Ru and from −4.73 to −0.56 for O.", "The remaining notes are on the crystal's structure and ground state.", "In its magnetic order, a distortion strains the crystal by up to 0.2% and shifts atoms by up to 0.01 Å, which is averaged out in the structure that is given.", "Without a U, the gap in r²SCAN of a compound with moments on an open d shell can be several times too narrow.", "The ground state leaves out spin–orbit coupling, which is strong on Ru, and can change or remove the moments, and with them the order and any gap."]}, "run_times": {"this_property": ["PBEsol+U single point, 12 runs (24 atoms, spin-polarised): from 14 s (24 k-points, light settings) to 29 s (40 k-points) on 4 vCPUs (AMD EPYC), summing to 4.5 min.", "PBEsol+U single point, 2 runs (24 atoms, spin-polarised): 23 s (192 k-points) and 25 s (160 k-points) on 16 vCPUs (AMD EPYC).", "PBEsol+U search for the lowest filling of the orbitals, 2 runs (24 atoms, 12 k-points, spin-polarised, light settings): 13 to 20 s each on 4 vCPUs (AMD EPYC).", "PBEsol+U relaxation (24 atoms, 80 k-points, spin-polarised, 6 steps): 21 s on 16 vCPUs (AMD EPYC).", "PBEsol+U single point with band energies, 3 runs (24 atoms, 160 k-points, spin-polarised): from 31 s (bands at 45 k-points) to 56 s (bands at 249 k-points) on 16 vCPUs (AMD EPYC), summing to 2.0 min.", "PBEsol+U DFPT Γ-point phonons, permittivity and Born charges with their ground state (24 atoms, 160 k-points, spin-polarised): 2.1 h on 32 vCPUs (AMD EPYC).", "Together these used 67 vCPU-hours."]}}